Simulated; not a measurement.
{"formula": "CaY2Mg3", "space_group": "P4/mmm", "property": "Bader charges", "method": {"name": "r²SCAN, with Bader's analysis of the density", "program": "our DFT code", "known_error": "In our tests on over 100 crystals, our DFT code's and VASP's mean charges of an element differed by 0.01 e in the median, and by about 0.3 e at most, in perchlorates, where our DFT code's match a calculation with all the electrons."}, "notes": ["Sites are numbered by element in the order of the structure's list, and are given only where an element's atoms differ by 0.05 e or more.", "A Bader charge is not an oxidation state: in a salt it's usually smaller, and in an alloy it also counts how the atoms share the space.", "Our own script averages the atoms' charges, and gives any maximum of the density on a bond between two like atoms of a non-metal or metalloid to those atoms.", "Electrons between the atoms, as in an electride, count as an atom's unless the density has a maximum there."], "values": {"mean_charges_e": {"Ca": 1.21, "Y": 0.99, "Mg": -1.06}, "charges_of_unlike_sites_e": {"Mg1": -0.9, "Mg2": -1.14}, "mean_basin_volumes_Å3": {"Ca": 18.0, "Y": 24.3, "Mg": 35.6}}, "structure": {"cell": {"a": 3.852, "c": 11.681}, "sites": [["Ca", "1a", 0, 0, 0], ["Y", "2g", 0, 0, 0.3414], ["Mg", "1d", 0.5, 0.5, 0.5], ["Mg", "2h", 0.5, 0.5, 0.1788]], "relaxed_in": "r²SCAN", "starting_structure": "a calculated one from the Alexandria database"}, "ground_state": {"method": "r²SCAN", "program": "our DFT code", "energy_above_hull_meV_per_atom": 7, "magnetic_order": "none"}, "run_times": {"this_property": ["Our DFT code, r²SCAN single point with Bader charges (6 atoms, 486 k-points): 12 s on 4 vCPUs (AMD EPYC)."]}}